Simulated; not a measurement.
{"formula": "MgSc5N6", "space_group": "C2/m", "property": "Bader charges", "method": {"name": "r²SCAN, with Bader's analysis of the density", "program": "our DFT code", "known_error": "In our tests on over 100 crystals, our DFT code's and VASP's mean charges of an element differed by 0.01 e in the median, and by about 0.3 e at most, in perchlorates, where our DFT code's match a calculation with all the electrons."}, "notes": ["A Bader charge is not an oxidation state: in a salt it's usually smaller, and in an alloy it also counts how the atoms share the space.", "Our own script averages the atoms' charges, and gives any maximum of the density on a bond between two like atoms of a non-metal or metalloid to those atoms.", "Electrons between the atoms, as in an electride, count as an atom's unless the density has a maximum there."], "values": {"mean_charges_e": {"Mg": 1.71, "Sc": 1.89, "N": -1.86}, "mean_basin_volumes_Å3": {"Mg": 4.9, "Sc": 8.6, "N": 14.6}}, "structure": {"cell": {"a": 5.495, "b": 9.514, "c": 5.492, "beta": 109.52}, "sites": [["Mg", "2a", 0, 0, 0], ["Sc", "2d", 0, 0.5, 0.5], ["Sc", "4g", 0, 0.3328, 0], ["Sc", "4h", 0, 0.1656, 0.5], ["N", "4i", 0.2546, 0, 0.7453], ["N", "8j", 0.2462, 0.3302, 0.7482]], "relaxed_in": "r²SCAN", "starting_structure": "a calculated one from the Alexandria database"}, "ground_state": {"method": "r²SCAN", "program": "our DFT code", "energy_above_hull_meV_per_atom": 83, "magnetic_order": "none"}, "notes_on_the_results": {"notes": ["The remaining notes are on the crystal's structure and ground state.", "The ground state's Fermi level lies about 0.8 eV below a gap of about 0.9 eV, with 1 hole between them for every 12 atoms."]}, "run_times": {"this_property": ["Our DFT code, r²SCAN single point with Bader charges (12 atoms, 9×9×9 k-mesh): 12 s on 16 vCPUs (AMD EPYC)."]}}